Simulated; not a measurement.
{"formula": "SrInAlS4", "space_group": "Cmcm", "property": "band gap", "method": {"name": "HSE06, without phonons or spin–orbit coupling, but for the values that name the coupling", "program": "dft", "known_error": "In our tests on 150 semiconductors to which it gave 1 to 4 eV, HSE06 missed the measured gap by 0.3 eV on average, and was up to about 1 eV too narrow in ionic ones."}, "values": {"band_gap_eV": 2.59, "gap_type": "direct", "valence_top_at": "Γ", "conduction_bottom_at": "Γ", "least_direct_gap_eV": 2.59, "band_gap_with_spin_orbit_eV": 2.59}, "structure": {"cell": {"a": 7.829, "b": 11.825, "c": 7.798}, "sites": [["Sr", "4a", 0, 0, 0], ["In", "4c", 0, 0.3578, 0.25], ["Al", "4c", 0, 0.6383, 0.25], ["S", "8f", 0, 0.2486, 0.518], ["S", "8g", 0.2196, 0.5122, 0.25]], "relaxed_in": "r²SCAN+rVV10", "starting_structure": "a calculated one from the Alexandria database"}, "ground_state": {"method": "r²SCAN+rVV10", "program": "dft", "energy_above_hull_meV_per_atom": 97, "band_gap_eV": 1.93, "magnetic_order": "none"}, "notes_on_the_results": {"notes": ["Spin–orbit coupling doesn't change the gap in r²SCAN on this structure, and so is taken not to change HSE06's."]}, "run_times": {"this_property": ["HSE06 single point with band energies (14 atoms, 36 k-points, bands at 2 k-points): 23 s on 16 vCPUs (AMD EPYC).", "r²SCAN single point, 2 runs (14 atoms): 10 s (36 k-points) and 19 s (128 k-points) on 4 vCPUs (AMD EPYC).", "r²SCAN single point with band energies (14 atoms, 36 k-points, bands at 51 k-points): 9 s on 16 vCPUs (AMD EPYC).", "r²SCAN single point with band energies (14 atoms, 36 k-points, bands at 4 k-points): 9 s on 4 vCPUs (AMD EPYC).", "r²SCAN+SOC single point with band energies (14 atoms, 36 k-points, with a search for the band edges over many further k-points): 16 s on 16 vCPUs (AMD EPYC).", "Together these used 15 vCPU-minutes.", "Of these, the runs added for a study of the band edges with spin–orbit coupling (methods run: r²SCAN, r²SCAN+SOC) used 9.2 vCPU-minutes.", "A calculation may also rest on runs that weren't added for it."]}}